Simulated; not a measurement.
{"formula": "CaYPdAu", "space_group": "Amm2", "property": "optical response and colour of a metal", "method": {"name": "r²SCAN", "program": "dft", "known_error": "In our tests on 21 metals, its reflectance near 633 nm missed the measured one by 4 percentage points in the median, but by 19 to 28 in copper, TiN and AuAl₂, and in an earlier test by 38 in VN."}, "notes": ["The spectrum is that of independent particles, without local fields or spin–orbit coupling. The free electrons' damping isn't calculated, but taken as 0.1 eV. The transitions between bands are smeared by 0.1 eV, and their lifetimes, which would smooth peaks and dips, are left out.", "A reflectance is a flat surface's at normal incidence, and the colour is that of its mirror reflection in daylight. They and ε are means over polarisations. The film is free-standing and has that mean ε, and the sunlight is AM1.5G. The sphere is far smaller than the wavelength, and a value for a range is a mean over photon energy. The dip is the lowest clear local minimum from 390 to 750 nm, and its place is only rough.", "r²SCAN puts the filled d bands of Au too high, so any transitions from them begin too low, in a true metal by some tenths of an eV.", "The lowest plasmon is taken as the first energy at which ε₁ rises through zero with an ε₂ under 2, or under 5 if that zero is sharp. The strongest peak of energy loss can lie far higher. Over 8 eV ε₁ often grazes zero, so the plasmon can be many eV wide, and another zero could have counted. Its energy hasn't been tested against measurement."], "values": {"unscreened_plasma_energy_of_free_electrons_eV": 4.26, "least_unscreened_plasma_energy_over_polarisations_eV": 3.52, "polarisation_of_plasmon_and_onset": "along a", "lowest_plasmon_eV": 9.08, "interband_onset_eV": null, "reflectance_percent": {"450 nm": 46, "550 nm": 56, "633 nm": 49, "650 nm": 51}, "permittivity_at_633_nm": {"ε1": -1.9, "ε2": 12}, "dip_in_reflectance": {"wavelength_nm": 610, "reflectance_percent": 47}, "interband_ε2": {"0.5 eV": 35, "0.75 eV": 49, "1 eV": 37, "1.25 eV": 26, "1.5 eV": 14, "2 eV": 12, "3 eV": 7.7, "5 eV": 5.5}, "plasmonic_quality_−ε1/ε2_at_633_nm": 0.16, "colour_CIELAB": {"L*": 78, "a*": -9, "b*": 6, "C*": 10}, "sunlight_absorbed_by_an_opaque_piece_percent": 40, "daylight_through_a_10_nm_film_percent": 32, "width_of_hyperbolic_range_eV": 0.0, "absorption_of_a_small_sphere_in_water_um2_per_um3": {"400 to 700 nm": 26, "700 to 1350 nm": 6.7}, "mean_interband_ε2_from_800_to_2500_nm": 34}, "structure": {"cell": {"a": 4.489, "b": 3.861, "c": 10.855}, "sites": [["Ca", "2a", 0, 0, 0], ["Y", "2b", 0.5, 0, 0.2783], ["Pd", "2a", 0, 0, 0.7268], ["Au", "2b", 0.5, 0, 0.561]], "relaxed_in": "r²SCAN", "starting_structure": "a calculated one from the Alexandria database"}, "ground_state": {"method": "r²SCAN", "program": "dft", "energy_above_hull_meV_per_atom": 36, "magnetic_order": "none"}, "notes_on_the_results": {"notes": ["The free electrons' plasma energy is 4.26 eV (4.9 along a, 4.3 along b and 3.5 along c). The plasmon is given for light polarised along a, where the crystal conducts best. That polarisation's ε₁ first rises through zero at 3.14 eV, but with an ε₂ of 8.7 that is too damped to count as a plasmon. The lowest zero that is sharp, or has little loss, is the plasmon at 9.08 eV.", "Up to 8 eV, the mean ε₂ of the transitions between bands has local peaks of 49 at 0.8 eV, 15 at 2.2 eV and 5.8 at 5.1 eV. For light polarised along a, the ε₂ of the transitions between bands is already over 1 at 0.3 eV, the lowest energy that is looked at, so no onset is given. A clear window, in which it stays under 1 just above the plasmon, is looked for only where the plasmon lies under 5 eV.", "At 633 nm, depending on the polarisation, it reflects 47% along a, 48% along b and 51% along c, a contrast of 3 points by the unrounded values.", "Between 0.5 and 5 eV, a small sphere of it in water absorbs with its most prominent peak at 4.60 eV, where its cross-section for each volume is 70 μm² per μm³ and ε is −1.0 + 5.4i for the polarisation that absorbs most. The sphere's plasmon needs ε₁ near −3.5 and a small ε₂.", "From 4.07 eV to 5.72 eV, ε₁ is negative for one polarisation and positive for another, and that is the widest of several such stretches. But to count as hyperbolic it has to be larger in size than ε₂ in both, and no such range is 0.05 eV wide. Within that stretch it comes nearest at 4.70 eV, where ε is −0.97 + 5.1i along a, 0.79 + 3.9i along b and 0.42 + 4.1i along c."]}, "run_times": {"this_property": ["r²SCAN single point with independent-particle optics (4 atoms, 648 k-points, 324-point k-mesh for the optics, 72 bands, k·p interpolation between the k-points): 41 s on 4 vCPUs (AMD EPYC)."]}}